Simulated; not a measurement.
{"title": "C in place of As, by its depth in GaAs(001)-c(4×4)β, strained by +3.0% in its plane", "sort": "surface segregation", "process": "epitaxy on GaAs from the vapour, or its doping, pretreatment or contamination", "equation": "C (deep) + As (shallow) → C (shallow) + As (deep)", "surface": "GaAs(001)-c(4×4)β, strained by +3.0% in its plane: blocks of three As dimers on a whole layer of As. It is clean.", "series": [{"series": "surface segregation, as the strain changes (dopant: C; its sublattice: anion sites; crystal: GaAs; face: (001)-c(4×4)β; cover: none)", "what_changes": "the strain", "here": "strained by +3.0% in its plane"}, {"series": "surface segregation, as the dopant changes (its sublattice: anion sites; crystal: GaAs; face: (001)-c(4×4)β; cover: none; strain: strained by +3.0% in its plane)", "what_changes": "the dopant", "here": "C"}, {"series": "surface segregation, as the face changes (dopant: C; its sublattice: anion sites; crystal: GaAs; cover: none; strain: strained by +3.0% in its plane)", "what_changes": "the face", "here": "(001)-c(4×4)β"}], "method": {"slab": "The slab has 14 atomic layers, and was built, before its strain, at the bulk's r²SCAN+rVV10 lattice constants. Its lowest two layers are held, as is the underside's ending of H on three dangling bonds in four. The top's reconstruction and cover were chosen, and weren't tested against others. The dopant was relaxed from the lattice's sites. No other form, such as an interstitial, was searched for. For this record DFT relaxed all but the 28 held atoms of the slab's 122 (Ga₄₈As₆₁CH₁₂), in a periodic cell of 11.63 by 11.63 Å at 90° (1.35 nm²) that is 32.5 Å high.", "dft": "Plane-wave PAW DFT in our DFT code, with a cutoff of 510 eV (around which the plane waves fade out), a 2×2 mesh of k-points shifted from Γ by 0.5 and 0.5 of a step, Gaussian smearing of 0.02 eV and a dipole correction. Structures were converged on r²SCAN+rVV10's own forces, to 0.03 eV/Å unless a doubt says otherwise, by our optimiser, in which a learned potential only chooses the next point. Each energy is then a single point with a search for lower electronic states, magnetic ones included. The values in HSE06-D3(BJ), rev-vdW-DF2 and RPBE are such single points on r²SCAN+rVV10's structures, and not those methods' own minima or saddles. RPBE has no dispersion term, so can put a state that dispersion binds, as it does a large adsorbed molecule, far too high.", "search": "Each slab was relaxed by DFT from the built lattice, with no search for rebuilt forms, so a lower form may exist.", "warnings": "The optimiser's points go through the program's interface for dynamics, which can warn of a trajectory's energy whenever the search jumps to an unrelated structure. A real change of electronic state at a given structure shows against its single point, and is then listed as a doubt."}, "known_errors": ["This sort of step missed our check against measurements. Against 6 measured segregation enthalpies on Si(001) and Ge(001), r²SCAN+rVV10 was off by 0.29 eV on average (53% of their mean size), and too low in 4. On the same structures the error was 0.30 eV (53%) in HSE06-D3(BJ), 0.26 eV (47%) in rev-vdW-DF2, 0.28 eV (51%) in RPBE. Of 9 differences over 0.3 eV between those cases, r²SCAN+rVV10 had the right sign in 8, and was off by 0.39 eV (72%) on average. The references are all one laboratory's, from growth that may not have reached equilibrium, and no compound was checked.", "On our structures, mostly of non-metals, VASP's single points repeated 133 of r²SCAN+rVV10's barriers to 0.008 eV on average (1% of their mean size), and 159 reaction energies to 0.012 eV (1%). A finer k-mesh moved such values by under 0.01 eV on average (under 1%), and by 0.17 eV at most.", "Segregation energies can depend more on the k-mesh than that average, where the dopant gives a carrier. A dopant can also give its carrier to the surface's own states, and its energy then needn't have levelled off by the deep reference's layer.", "Energies are electronic ones, extrapolated to no smearing, with no zero-point, thermal or entropy terms and no spin–orbit coupling. They hold for this slab and coverage, and the slab's size wasn't varied for this case."], "doubts": ["Some of these results are doubtful; see the notes after them."], "values": [{"quantity": "segregation energy to the top atomic layer", "definition": "The neutral slab's energy with the C atom there, less that with it in the eighth atomic layer, so it's negative where the shallower site is favoured. There is one C atom to 135 Å² of the face, so neither state is the dilute bulk's. Where a layer has several such sites, the lowest counts. A state whose carrier was spread out was also relaxed from the structure and moments of one in which it's trapped.", "eV": {"r²SCAN+rVV10": -0.01, "HSE06-D3(BJ)": -0.27, "rev-vdW-DF2": 0.16, "RPBE": 0.02}, "agreement": "The slab's 3 methods with dispersion disagree on the sign, and span 0.43 eV."}, {"quantity": "segregation energy to the second atomic layer (a fourfold site next to two anions)", "definition": "As for the value before, at this site.", "eV": {"r²SCAN+rVV10": -0.22, "HSE06-D3(BJ)": -0.46, "rev-vdW-DF2": -0.04, "RPBE": -0.16}, "agreement": "The slab's 3 methods with dispersion agree on the sign, and span 0.42 eV, or 191% of r²SCAN+rVV10's value. RPBE, without dispersion, has the same sign as r²SCAN+rVV10."}, {"quantity": "segregation energy to the second atomic layer (a threefold site next to one anion)", "definition": "As for the value before, at this site.", "eV": {"r²SCAN+rVV10": -0.14, "HSE06-D3(BJ)": -0.33, "rev-vdW-DF2": 0.08, "RPBE": -0.11}, "agreement": "The slab's 3 methods with dispersion disagree on the sign, and span 0.41 eV, or 293% of r²SCAN+rVV10's value. RPBE, without dispersion, has the same sign as r²SCAN+rVV10."}, {"quantity": "segregation energy to the fourth atomic layer", "definition": "As for the value before, at this site.", "eV": {"r²SCAN+rVV10": -0.5, "HSE06-D3(BJ)": -0.55, "rev-vdW-DF2": -0.44, "RPBE": -0.49}, "agreement": "The slab's 3 methods with dispersion agree on the sign, and span 0.11 eV, or 22% of r²SCAN+rVV10's value. RPBE, without dispersion, has the same sign as r²SCAN+rVV10."}, {"quantity": "segregation energy to the sixth atomic layer", "definition": "As for the value before, at this site.", "eV": {"r²SCAN+rVV10": 0.0, "HSE06-D3(BJ)": 0.0, "rev-vdW-DF2": -0.01, "RPBE": -0.03}, "agreement": "The slab's 3 methods with dispersion span 0.01 eV."}], "notes": ["HSE06-D3(BJ)'s values are less sure, since the program warned of the state “C in the fourth atomic layer” (gap may close).", "In HSE06-D3(BJ) the total moment of the state “C in the sixth atomic layer” and the state “C in the eighth atomic layer” doesn't fit the number of electrons, since levels are partly filled over the k-points. A state with a gap may lie lower in that method.", "In HSE06-D3(BJ) the atoms' moments differ much from r²SCAN+rVV10's in the state “C in the fourth atomic layer”."], "states": {"about": "All of these are r²SCAN+rVV10's, unless a key names another method. An atom's number is its place in the cell, and a bonded neighbour is any atom within about 1.3 times the sum of the covalent radii, which at a saddle can be a mere contact. Bader's charges are left out where their basins were doubtful, and on a slab with covalent bonds between like atoms, where their signs can mislead. Löwdin's are on another scale, and are too positive by the electrons that their orbitals miss, as their mean shows. Atoms' moments are Hirshfeld's. A slab's gap and edges are those of the whole thin slab at its k-points, surface states and underside included, so they aren't the material's own. Those points omit Γ, so they can overstate even the slab's gap, and serve only to compare states. The dipole is the whole cell's, and is positive where its positive end is on top.", "each": [{"state": "C in the top atomic layer", "formula": "Ga₄₈As₆₁CH₁₂", "forms_relaxed_by_dft": 2, "bonded_neighbours_Å": {"C2": "As10 1.95, As8 1.96, As3 1.98"}, "loewdin_charges_e": {"C2": -0.53, "mean of all atoms": 0.02}, "moments_muB": {"cell": 1.0, "C2": 0.41, "As9": 0.11}, "gap_eV": {"r²SCAN+rVV10": 0.58, "HSE06-D3(BJ)": 0.94}, "band_edges_from_the_vacuum_eV": {"r²SCAN+rVV10": {"highest_filled": -5.1, "lowest_empty": -4.52}, "HSE06-D3(BJ)": {"highest_filled": -5.26, "lowest_empty": -4.32}}, "dipole_e_Å": -0.43, "positions_Å": "C2 9.18 3.74 23.85; As3 10.48 5.04 24.58; As8 9.91 1.93 23.75; As10 7.45 4.37 23.23"}, {"state": "C in the second atomic layer (a fourfold site next to two anions)", "formula": "Ga₄₈As₆₁CH₁₂", "forms_relaxed_by_dft": 1, "bonded_neighbours_Å": {"C10": "Ga20 2.01, Ga18 2.04, As4 2.05, As2 2.06"}, "loewdin_charges_e": {"C10": -0.67, "mean of all atoms": 0.02}, "moments_muB": {"cell": 1.0, "As7": 0.64}, "gap_eV": {"r²SCAN+rVV10": 0.64, "HSE06-D3(BJ)": 1.02}, "band_edges_from_the_vacuum_eV": {"r²SCAN+rVV10": {"highest_filled": -5.41, "lowest_empty": -4.76}, "HSE06-D3(BJ)": {"highest_filled": -5.58, "lowest_empty": -4.57}}, "dipole_e_Å": -0.47, "positions_Å": "As2 8.69 3.71 24.45; As4 6.47 5.93 24.36; C10 7.39 4.59 23.11; Ga18 6.17 3.24 22.16; Ga20 8.52 5.61 21.80"}, {"state": "C in the second atomic layer (a threefold site next to one anion)", "formula": "Ga₄₈As₆₁CH₁₂", "forms_relaxed_by_dft": 1, "bonded_neighbours_Å": {"C7": "As1 1.90, Ga18 2.01, Ga15 2.01"}, "loewdin_charges_e": {"C7": -0.61, "mean of all atoms": 0.02}, "moments_muB": {"cell": 1.0, "C7": 0.51, "As14": 0.12}, "gap_eV": {"r²SCAN+rVV10": 0.71, "HSE06-D3(BJ)": 1.07}, "band_edges_from_the_vacuum_eV": {"r²SCAN+rVV10": {"highest_filled": -5.3, "lowest_empty": -4.59}, "HSE06-D3(BJ)": {"highest_filled": -5.48, "lowest_empty": -4.4}}, "dipole_e_Å": -0.42, "positions_Å": "As1 5.24 -0.36 24.35; C7 4.57 0.80 22.99; Ga15 2.93 0.01 22.13; Ga18 5.48 2.39 22.18"}, {"state": "C in the fourth atomic layer", "formula": "Ga₄₈As₆₁CH₁₂", "forms_relaxed_by_dft": 6, "bonded_neighbours_Å": {"C28": "Ga20 2.01, Ga22 2.01, Ga36 2.04, Ga38 2.04"}, "loewdin_charges_e": {"C28": -0.77, "mean of all atoms": 0.02}, "gap_eV": {"r²SCAN+rVV10": 0.0, "HSE06-D3(BJ)": 0.09}, "dipole_e_Å": -0.56, "positions_Å": "Ga20 8.43 6.01 21.46; Ga22 6.01 8.43 21.46; C28 7.22 7.22 20.41; Ga36 5.96 5.96 19.42; Ga38 8.49 8.48 19.42"}, {"state": "C in the sixth atomic layer", "formula": "Ga₄₈As₆₁CH₁₂", "forms_relaxed_by_dft": 3, "bonded_neighbours_Å": {"C42": "Ga50 2.05, Ga36 2.05, Ga34 2.05, Ga52 2.06"}, "loewdin_charges_e": {"C42": -0.74, "mean of all atoms": 0.02}, "gap_eV": {"r²SCAN+rVV10": 0.0, "HSE06-D3(BJ)": 0.0}, "dipole_e_Å": -0.46, "positions_Å": "Ga34 8.43 3.09 18.99; Ga36 5.96 5.46 19.00; C42 7.19 4.29 17.87; Ga50 6.00 3.09 16.72; Ga52 8.42 5.53 16.77"}, {"state": "C in the eighth atomic layer", "formula": "Ga₄₈As₆₁CH₁₂", "forms_relaxed_by_dft": 6, "bonded_neighbours_Å": {"C57": "Ga51 2.05, Ga68 2.05, Ga50 2.05, Ga65 2.05"}, "loewdin_charges_e": {"C57": -0.74, "mean of all atoms": 0.02}, "gap_eV": {"r²SCAN+rVV10": 0.0, "HSE06-D3(BJ)": 0.0}, "dipole_e_Å": -0.43, "positions_Å": "Ga50 5.52 3.11 16.25; Ga51 3.10 5.52 16.25; C57 4.32 4.32 15.12; Ga65 3.11 3.10 13.99; Ga68 5.53 5.53 14.00"}]}, "notes_on_the_results": {"doubts": ["In the deep reference the dopant's carrier is spread out, while with the dopant in some shallower sites it's trapped on one other atom. Those values include that trapping, which a hybrid tends to favour."]}, "run_times": ["r²SCAN+rVV10 relaxation in our DFT code, with the learned potential PET-MAD choosing the steps, 19 runs (122 atoms): 406 to 1,718 s each on 32 vCPUs (AMD EPYC, Intel Xeon).", "r²SCAN+rVV10 single point in our DFT code, with a search for lower electronic states, 19 runs (122 atoms): 222 to 989 s each on 32 vCPUs (AMD EPYC, AMD EPYC 9755, Intel Xeon).", "rev-vdW-DF2 single point in our DFT code, with a search for lower electronic states, 6 runs (122 atoms): 221 to 431 s each on 32 vCPUs (AMD EPYC 9755, Intel Xeon).", "RPBE single point in our DFT code, with a search for lower electronic states, 6 runs (122 atoms): 141 to 537 s each on 32 vCPUs (AMD EPYC, AMD EPYC 9755, Intel Xeon).", "HSE06-D3(BJ) single point in our DFT code, with a search for lower electronic states, 3 runs (122 atoms): 685 to 1,470 s each on 60 vCPUs (AMD EPYC, Intel Xeon).", "HSE06-D3(BJ) single point in our DFT code, with a search for lower electronic states, 3 runs (122 atoms): 39 to 56 s each on one H100."]}